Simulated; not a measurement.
{"material": "amorphous SiO₂/largely crystalline HfO₂ with an oxide layer of 75% Mg and 25% Sc", "family": "dipole layers between amorphous silica and largely crystalline hafnia", "design": {"dopant": "Mg", "codopant": "Sc", "share": 25}, "added_cations_1e14_per_cm2": {"Mg": 5.44, "Sc": 1.81}, "method": "Learned potentials made this structure. NEP89 quenched the two films, and PET-MAD relaxed them, and then, with every mass set to 25 u, melted the middle of the stack at 5000 K, held it at 3200 K for 4.5 ps, cooled it to 1400 K in 9 ps and then to 100 K, and relaxed it. r²SCAN at 500 eV (PAW, Γ point, dipole correction) then relaxed it for up to 12 steps, towards 0.12 eV/Å. Atoms tagged 0 stayed where the potentials put them, and those tagged 2 moved as one body. The undoped stacks' and crystalline oxides' values were calculated beforehand in the DFT code, with the same PAW files. A threshold shift is the vacuum step of a blank, which is the same stack with a layer of HfO₂, less this stack's.", "check_against_measurements": "This method missed its check: for six elements, differences between mean shifts were 0.32 V off, where 0.25 was allowed and predicting no change gives 0.44. That supports a large change's direction, and not its size. The other quantities are unchecked. Measured with Sc alone, in other stacks: −0.05 V for a whole film of its oxide, with fixed charge taken out (Adachi et al., ECS Transactions 11(4), 157, 2007).", "limits": "There is no silicon channel, gate metal or fixed charge, and the layer was put at the interface by hand. The potentials have no explicit long-range electrostatics. PET-MAD's energies favour large dipoles more than r²SCAN's do, so it probably exaggerates differences between layers. The slab's free faces can set its gap. The melt's height is fixed by an assumed volume for each oxide, which the added thickness mostly repeats.", "note": "This is one small glass. Its step scatters from glass to glass by 0.6 to 1.2 V, depending on the layer, so only the mean of many is a prediction. A state's shares are as the DFT code divides it among the atoms, and another division would give other shares.", "zero_of_the_shifts": "The blank only adds HfO₂ to HfO₂, which should shift nothing, yet its vacuum step lies 0.26 ± 0.05 V from that of the stack with no layer, for an unknown cause. So the zero of these shifts is unsure by about that much, and those from the blank were mostly more negative than the measured ones.", "threshold_shift_of_all_cells_V": {"mean": -0.385, "standard_error": 0.079, "cells": 128, "mean_from_the_stack_with_no_layer": -0.121}, "r2SCAN": {"vacuum_step_hafnia_less_silica_eV": -1.394, "slab_gap_eV": 4.323, "highest_filled_state_shares": {"O": 0.92, "Si": 0.01, "Hf": 0.04, "Mg": 0.03, "Sc": 0.0}, "lowest_empty_state_shares": {"O": 0.42, "Si": 0.01, "Hf": 0.55, "Mg": 0.0, "Sc": 0.02}, "threshold_shift_V": 0.395, "largest_force_left_eV_per_angstrom": 0.108, "dopants": {"Mg": {"effective_coordination_number": 4.1, "oxygen_bond_angstrom": 2.011, "share_of_its_oxygens_on_Si": 0.61, "share_of_its_oxygens_on_Hf": 0.44}, "Sc": {"effective_coordination_number": 5.03, "oxygen_bond_angstrom": 2.084, "share_of_its_oxygens_on_Si": 0.27, "share_of_its_oxygens_on_Hf": 0.73}}, "Si_O_Si_bridges": 40, "oxygens_on_one_Si": 16, "O_O_bonds": 0}, "structure_from_the_learned_potentials": {"cell_angstrom": [10.5, 10.5, 28.0], "elements": "O O Si Si Si Si O Si O O O Si O O O O O O O O Si Si Si Si O O O O O O O Si O O O O O O Si O Si O O O Si Si Si Si O O Si Si Si O O O Si O O O O O O Si Si Si O O O O O O Hf O O O Hf O Hf O O Hf Hf O Hf O O O O Hf O Hf Hf O O O O O O O O O O O O O O O O Hf O O Hf Hf O Hf O O O O Hf Hf Hf O Hf Hf Hf Hf O O O O O O Hf O O O O Hf Hf O O Hf Mg Sc Mg Mg O O O Mg Mg O O O Mg O O Sc O", "tags": "01000011111001110101001001000010001001101101101111101111101100010011000011211122222122212221112211222121211111121222211212121221121122211211212111111111111111111", "positions_angstrom": [[1.488, 1.186, 6.919], [3.108, 1.282, 9.803], [5.208, 3.607, 6.263], [2.001, 6.512, 8.484], [0.108, 1.765, 7.614], [2.524, 10.424, 6.693], [1.18, 1.65, 11.611], [7.898, 9.692, 12.305], [4.045, 3.748, 12.585], [8.671, 0.29, 13.134], [8.801, 2.86, 11.1], [10.142, 4.735, 7.914], [2.964, 9.984, 8.212], [9.997, 8.137, 9.516], [4.748, 9.949, 10.412], [8.014, 8.198, 13.015], [0.076, 7.246, 5.12], [7.949, 6.24, 14.549], [6.92, 10.474, 6.132], [6.371, 8.339, 15.213], [5.449, 0.636, 6.466], [6.545, 5.991, 6.405], [4.229, 5.201, 11.852], [3.738, 6.014, 6.128], [5.057, 3.62, 7.88], [6.691, 3.852, 9.948], [7.717, 6.801, 5.649], [5.443, 2.107, 5.786], [2.614, 6.814, 5.296], [1.752, 9.341, 5.761], [2.092, 7.368, 9.824], [5.653, 4.68, 8.943], [9.348, 0.839, 7.104], [1.266, 7.563, 7.488], [7.434, 7.546, 10.185], [9.539, 5.99, 7.093], [3.376, 6.123, 7.713], [4.362, 1.139, 12.628], [9.36, 4.476, 10.909], [9.103, 8.836, 6.234], [5.357, 0.389, 11.616], [0.413, 1.552, 9.185], [10.342, 3.314, 7.133], [1.302, 9.834, 10.465], [7.102, 2.835, 11.146], [9.23, 7.217, 6.049], [2.395, 4.075, 18.145], [7.786, 7.883, 14.628], [4.635, 5.199, 10.197], [9.274, 4.604, 9.294], [1.54, 0.934, 10.214], [4.172, 0.146, 9.091], [1.156, 6.052, 12.267], [8.374, 5.222, 11.939], [0.37, 4.827, 11.462], [0.628, 7.544, 11.826], [0.854, 8.288, 10.39], [7.96, 9.428, 8.329], [2.393, 2.934, 19.322], [6.296, 9.857, 12.416], [6.523, 4.466, 5.837], [3.907, 4.44, 5.7], [3.986, 0.092, 5.946], [8.43, 8.644, 9.671], [1.427, 7.761, 5.871], [8.323, 10.082, 6.902], [5.358, 6.062, 12.706], [2.743, 5.885, 12.02], [5.176, 6.732, 5.938], [1.083, 5.178, 8.524], [6.45, 5.825, 8.056], [5.37, 0.556, 8.085], [7.57, 1.636, 18.687], [7.688, 5.694, 17.304], [7.636, 4.264, 21.058], [2.545, 8.073, 18.84], [5.712, 9.967, 16.579], [7.714, 3.104, 17.18], [7.637, 8.045, 22.437], [0.641, 6.799, 20.856], [4.136, 4.27, 21.068], [5.887, 5.381, 21.341], [4.135, 8.048, 22.443], [7.551, 0.05, 17.31], [5.887, 0.137, 21.35], [0.637, 4.269, 21.067], [9.386, 1.499, 22.83], [5.893, 2.948, 18.799], [2.386, 1.504, 22.837], [4.136, 2.8, 22.461], [5.887, 1.501, 22.827], [0.667, 7.254, 18.674], [7.62, 7.052, 18.804], [2.278, 5.528, 18.861], [2.387, 9.196, 22.874], [2.386, 3.949, 22.88], [0.93, 0.826, 17.136], [0.233, 6.102, 17.095], [9.383, 3.945, 22.879], [0.639, 9.523, 21.057], [4.129, 1.551, 20.874], [9.517, 0.784, 15.728], [2.385, 6.754, 22.821], [3.815, 3.656, 17.465], [7.635, 1.547, 20.872], [9.425, 5.692, 19.268], [9.32, 2.66, 13.96], [2.41, 0.41, 19.257], [6.13, 8.282, 18.297], [5.936, 4.403, 17.322], [5.844, 0.506, 19.253], [4.124, 6.799, 20.857], [9.658, 9.913, 17.198], [0.638, 8.046, 22.442], [5.889, 9.192, 22.869], [2.387, 0.142, 21.355], [7.637, 9.519, 21.051], [4.085, 8.691, 16.85], [4.151, 0.695, 17.147], [4.135, 9.524, 21.057], [0.223, 2.416, 15.454], [0.636, 2.8, 22.462], [4.211, 1.803, 18.807], [9.388, 6.749, 22.809], [0.688, 1.805, 18.854], [9.386, 5.38, 21.341], [2.386, 5.386, 21.346], [4.378, 7.221, 18.315], [5.827, 5.724, 19.128], [5.89, 3.946, 22.88], [9.521, 0.378, 19.066], [9.43, 2.863, 18.968], [5.885, 6.752, 22.808], [0.638, 1.551, 20.875], [7.636, 2.798, 22.458], [9.633, 4.393, 15.616], [0.984, 3.534, 17.372], [9.385, 9.19, 22.867], [8.561, 9.795, 10.846], [9.292, 4.41, 17.684], [9.388, 0.136, 21.35], [6.068, 0.977, 15.107], [7.635, 6.793, 20.853], [10.025, 6.332, 15.296], [8.099, 4.262, 13.85], [5.304, 2.595, 14.014], [7.078, 6.671, 11.805], [7.993, 1.229, 14.693], [4.802, 6.072, 16.712], [0.784, 6.026, 13.85], [0.793, 8.722, 17.164], [5.498, 6.112, 14.825], [9.856, 1.662, 12.365], [9.246, 8.207, 18.54], [6.795, 3.089, 12.742], [5.932, 4.142, 15.202], [2.688, 2.268, 12.656], [1.731, 2.275, 14.356], [6.382, 1.425, 10.833], [2.511, 9.766, 17.576], [9.096, 8.274, 15.523]]}, "structure_after_r2SCAN": {"cell_angstrom": [10.5, 10.5, 28.0], "elements": "O O Si Si Si Si O Si O O O Si O O O O O O O O Si Si Si Si O O O O O O O Si O O O O O O Si O Si O O O Si Si Si Si O O Si Si Si O O O Si O O O O O O Si Si Si O O O O O O Hf O O O Hf O Hf O O Hf Hf O Hf O O O O Hf O Hf Hf O O O O O O O O O O O O O O O O Hf O O Hf Hf O Hf O O O O Hf Hf Hf O Hf Hf Hf Hf O O O O O O Hf O O O O Hf Hf O O Hf Mg Sc Mg Mg O O O Mg Mg O O O Mg O O Sc O", "tags": "01000011111001110101001001000010001001101101101111101111101100010011000011211122222122212221112211222121211111121222211212121221121122211211212111111111111111111", "positions_angstrom": [[1.488, 1.186, 6.919], [3.143, 1.32, 9.778], [5.208, 3.607, 6.263], [2.001, 6.512, 8.484], [0.108, 1.765, 7.614], [2.524, 10.424, 6.693], [1.279, 1.707, 11.594], [8.004, 9.761, 12.243], [4.23, 3.815, 12.517], [8.663, 0.432, 13.054], [8.897, 2.883, 11.025], [10.142, 4.735, 7.914], [2.964, 9.984, 8.212], [10.084, 8.206, 9.443], [4.759, 9.963, 10.406], [8.268, 8.289, 12.938], [0.076, 7.246, 5.12], [8.104, 6.389, 14.485], [6.92, 10.474, 6.132], [6.818, 8.71, 15.194], [5.449, 0.636, 6.466], [6.545, 5.991, 6.405], [4.368, 5.261, 11.801], [3.738, 6.014, 6.128], [5.057, 3.62, 7.88], [6.712, 3.837, 9.915], [7.717, 6.801, 5.649], [5.443, 2.107, 5.786], [2.614, 6.814, 5.296], [1.752, 9.341, 5.761], [2.153, 7.411, 9.786], [5.653, 4.68, 8.943], [9.348, 0.839, 7.104], [1.266, 7.563, 7.488], [7.568, 7.547, 10.167], [9.539, 5.99, 7.093], [3.376, 6.123, 7.713], [4.558, 1.177, 12.594], [9.461, 4.495, 10.89], [9.103, 8.836, 6.234], [5.487, 0.37, 11.565], [0.429, 1.561, 9.184], [10.342, 3.314, 7.133], [1.367, 9.874, 10.48], [7.199, 2.823, 11.079], [9.23, 7.217, 6.049], [2.914, 4.22, 17.891], [8.106, 8.042, 14.565], [4.682, 5.245, 10.151], [9.279, 4.65, 9.287], [1.578, 0.97, 10.2], [4.172, 0.146, 9.091], [1.304, 6.082, 12.145], [8.517, 5.244, 11.949], [0.498, 4.853, 11.369], [0.692, 7.558, 11.76], [0.917, 8.335, 10.348], [7.96, 9.428, 8.329], [2.913, 3.112, 19.098], [6.391, 9.771, 12.311], [6.523, 4.466, 5.837], [3.907, 4.44, 5.7], [3.986, 0.092, 5.946], [8.517, 8.678, 9.647], [1.427, 7.761, 5.871], [8.323, 10.082, 6.902], [5.518, 6.125, 12.62], [2.888, 5.947, 11.907], [5.176, 6.732, 5.938], [1.083, 5.178, 8.524], [6.45, 5.825, 8.056], [5.37, 0.556, 8.085], [8.127, 1.784, 18.444], [8.23, 5.818, 17.103], [8.174, 4.405, 20.806], [3.017, 8.226, 18.675], [6.163, 10.142, 16.618], [8.266, 3.204, 16.96], [8.175, 8.186, 22.185], [1.18, 6.939, 20.604], [4.675, 4.41, 20.816], [6.425, 5.521, 21.089], [4.673, 8.188, 22.191], [8.148, 0.289, 16.988], [6.425, 0.277, 21.098], [1.175, 4.41, 20.815], [9.924, 1.64, 22.578], [6.412, 3.076, 18.58], [2.924, 1.644, 22.585], [4.674, 2.94, 22.209], [6.425, 1.642, 22.575], [1.158, 7.401, 18.428], [8.145, 7.206, 18.571], [2.856, 5.688, 18.581], [2.925, 9.337, 22.622], [2.924, 4.089, 22.628], [1.355, 0.991, 16.916], [0.706, 6.241, 16.853], [9.921, 4.085, 22.627], [1.177, 9.664, 20.805], [4.667, 1.691, 20.622], [10.124, 0.711, 15.302], [2.923, 6.894, 22.569], [4.325, 3.77, 17.212], [8.173, 1.687, 20.62], [9.973, 5.862, 19.044], [9.564, 2.74, 13.883], [2.901, 0.583, 19.027], [6.636, 8.418, 18.152], [6.472, 4.54, 17.135], [6.346, 0.595, 18.865], [4.663, 6.94, 20.605], [10.187, 10.042, 16.929], [1.176, 8.187, 22.19], [6.427, 9.333, 22.617], [2.925, 0.283, 21.103], [8.175, 9.66, 20.799], [4.581, 8.82, 16.761], [4.511, 0.854, 16.942], [4.673, 9.664, 20.805], [0.599, 2.504, 15.249], [1.174, 2.94, 22.21], [4.691, 1.976, 18.556], [9.926, 6.89, 22.557], [1.201, 1.963, 18.627], [9.925, 5.52, 21.089], [2.924, 5.527, 21.094], [4.85, 7.336, 18.16], [6.366, 5.851, 18.918], [6.428, 4.086, 22.628], [10.03, 0.531, 18.837], [9.948, 3.021, 18.8], [6.423, 6.893, 22.556], [1.176, 1.692, 20.623], [8.174, 2.938, 22.206], [10.034, 4.478, 15.451], [1.48, 3.692, 17.171], [9.923, 9.33, 22.615], [8.68, 9.851, 10.789], [9.837, 4.545, 17.505], [9.926, 0.277, 21.098], [6.39, 1.156, 15.085], [8.173, 6.933, 20.601], [10.303, 6.408, 15.139], [8.234, 4.267, 13.821], [5.52, 2.591, 13.981], [7.265, 6.72, 11.806], [8.338, 1.26, 14.787], [5.303, 6.195, 16.545], [1.05, 6.05, 13.736], [1.308, 8.848, 16.926], [5.843, 6.1, 14.634], [9.937, 1.693, 12.295], [9.755, 8.364, 18.314], [6.935, 3.099, 12.659], [6.394, 4.203, 15.049], [2.917, 2.332, 12.472], [2.137, 2.465, 14.224], [6.522, 1.383, 10.77], [2.989, 9.894, 17.374], [9.484, 8.358, 15.387]]}, "run_times": ["melt and quench of 2 cells with the learned potential PET-MAD, 64 runs (161 atoms): 1,972 to 5,791 s each on 4 vCPUs (AMD EPYC, Intel Xeon).", "r²SCAN relaxation, 128 runs (161 atoms): 85 to 767 s each on 16 vCPUs (AMD EPYC, Intel Xeon).", "HSE06 single point, 4 runs (161 atoms): 411 to 1,130 s each on 16 vCPUs (AMD EPYC, Intel Xeon)."]}